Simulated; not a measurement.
{"formula": "Fe2(SO4)3", "space_group": "P2_1/c", "property": "magnetic ordering temperature, exchange couplings and magnons", "method": {"name": "r²SCAN+U (U = 2.5 eV on Fe) fit to collinear orders' energies, with a classical Monte Carlo", "program": "The DFT code and UppASD 6.0.2", "known_error": "On oxides and fluorides with a U it was mostly too low, and came within a quarter of the measured ordering temperature for 7 of 9 in our first test but only 1 of 11 in a second, where it gave 0.1 to 2 times the measured one, and it was far too high for a ferromagnetic iodide."}, "notes": ["The couplings are from the energies of collinear orders, with the relaxed crystal held. 24 runs were made, in cells of up to 136 atoms. The k-meshes have 6 to 12 points.", "The Curie–Weiss temperature is much rougher than an ordering temperature, and can have the wrong sign where couplings compete.", "A coupling's neighbours are the number of such pairs that an atom of its first site has, on average.", "With the same couplings, quantum spins S would have mean-field and Curie–Weiss temperatures (S + 1)/S times as large as these classical ones.", "With a U the couplings and magnons may still be too strong. Classical spins order too low, which can hide that in the temperature.", "An element's sites are numbered as they come in the structure.", "The remaining notes are on the crystal's structure and ground state.", "In our tests on oxides, the gap in r²SCAN with a U missed measured ones by 0.5 eV on average, and was about as often too wide as too narrow.", "r²SCAN+U can choose the wrong magnetic order, or give one to a crystal that really has none."], "caution": "The crystal's structure or ground state is in some doubt; see the notes after the results.", "structure": {"cell": {"a": 8.328, "b": 8.586, "c": 14.247, "beta": 124.97}, "sites": [["Fe", "4e", 0.1323, 0.0338, 0.3835], ["Fe", "4e", 0.3683, 0.0344, 0.1152], ["S", "4e", 0.0364, 0.6159, 0.6453], ["S", "4e", 0.2552, 0.1197, 0.6511], ["S", "4e", 0.4567, 0.7477, 0.9946], ["O", "4e", 0.0343, 0.7269, 0.1859], ["O", "4e", 0.1077, 0.5029, 0.7388], ["O", "4e", 0.1177, 0.0814, 0.6811], ["O", "4e", 0.1633, 0.0898, 0.529], ["O", "4e", 0.1651, 0.0735, 0.9496], ["O", "4e", 0.1685, 0.6121, 0.6074], ["O", "4e", 0.2666, 0.6724, 0.9485], ["O", "4e", 0.3023, 0.213, 0.1758], ["O", "4e", 0.3843, 0.1343, 0.4382], ["O", "4e", 0.4336, 0.0235, 0.7194], ["O", "4e", 0.4594, 0.6902, 0.3989], ["O", "4e", 0.4853, 0.627, 0.5734]], "relaxed_in": "r²SCAN+U (U = 2.5 eV on Fe)", "starting_structure": "a measured one from the Crystallography Open Database"}, "values": {"curie_temperature_K": 32, "mean_field_temperature_K": 47, "curie_weiss_temperature_K": -78, "model_keeps_the_order": true, "magnon_bandwidth_meV": 6.0, "mean_spins_with_what_they_induce_μB": {"Fe1": 5.0, "Fe2": 5.0}, "chief_couplings": [{"pair": "Fe1–Fe2", "distance_Å": 4.59, "neighbours": 1, "spins": "opposed", "J_meV": -2.41}, {"pair": "Fe1–Fe2", "distance_Å": 5.21, "neighbours": 1, "spins": "opposed", "J_meV": -0.66}, {"pair": "Fe1–Fe2", "distance_Å": 5.21, "neighbours": 1, "spins": "opposed", "J_meV": -0.48}, {"pair": "Fe1–Fe2", "distance_Å": 5.58, "neighbours": 1, "spins": "opposed", "J_meV": -1.07}, {"pair": "Fe1–Fe2", "distance_Å": 5.85, "neighbours": 1, "spins": "opposed", "J_meV": -1.29}, {"pair": "Fe1–Fe2", "distance_Å": 5.88, "neighbours": 1, "spins": "opposed", "J_meV": -1.19}, {"pair": "Fe1–Fe2", "distance_Å": 5.97, "neighbours": 1, "spins": "opposed", "J_meV": -2.52}, {"pair": "Fe1–Fe2", "distance_Å": 5.97, "neighbours": 1, "spins": "opposed", "J_meV": -1.32}, {"pair": "Fe1–Fe2", "distance_Å": 5.99, "neighbours": 1, "spins": "opposed", "J_meV": -4.02}, {"pair": "Fe1–Fe2", "distance_Å": 5.99, "neighbours": 1, "spins": "opposed", "J_meV": -1.05}, {"pair": "Fe2–Fe2", "distance_Å": 4.92, "neighbours": 1, "spins": "parallel", "J_meV": -0.66}, {"pair": "Fe2–Fe2", "distance_Å": 5.07, "neighbours": 1, "spins": "parallel", "J_meV": -0.7}, {"pair": "Fe2–Fe2", "distance_Å": 5.32, "neighbours": 2, "spins": "parallel", "J_meV": -0.46}, {"pair": "Fe1–Fe1", "distance_Å": 4.96, "neighbours": 1, "spins": "parallel", "J_meV": -2.1}, {"pair": "Fe1–Fe1", "distance_Å": 5.06, "neighbours": 1, "spins": "parallel", "J_meV": -2.06}, {"pair": "Fe1–Fe1", "distance_Å": 5.3, "neighbours": 2, "spins": "parallel", "J_meV": -0.81}]}, "measured": ["Measured: Curie temperature 28.8 K (monoclinic, L-type ferrimagnetic ordering temperature).", "Measured: Curie-Weiss temperature -82 K (monoclinic).", "Measured: Curie-Weiss temperature -82 K (monoclinic, fit above 60 K, magnetic susceptibility)."], "ground_state": {"method": "r²SCAN+U", "program": "dft", "energy_above_hull_meV_per_atom": 0, "magnetic_order": "ferrimagnetic"}, "notes_on_the_results": {"notes": ["They are fitted to E = −Σ J e·e over pairs of unit vectors, so a positive J favours parallel spins. There are 16 couplings, out to 6.0 Å, which take in those of longer bonds. The fit misses the energies by 0.02 meV per spin, where those energies span 16 meV per spin.", "All of one atom's couplings add up to: Fe1 +10.3, Fe2 +13.7 meV. In such a sum each counts as positive where it favours this order. In the model, parallel spins lie 16 meV per spin above this order, with the structure held.", "In the model this order is stable against every small turn, so no spiral, canting or other order lies lower.", "The magnons are from linear spin-wave theory without anisotropy, and a softer mode lies below the long waves, so no speed is given for them.", "The remaining notes are on the crystal's structure and ground state.", "Its volume ends 6% larger than in the measured structure from which it began, which is beyond the usual error.", "Its opposed Fe moments are equal, as in an antiferromagnet, and it counts as ferrimagnetic only because no symmetry relates their sites."]}, "run_times": {"this_property": ["r²SCAN+U single point, 24 runs (spin-polarised): from 17 s (68 atoms, 12 k-points) to 54 s (136 atoms, 9 k-points) on 16 vCPUs (AMD EPYC), summing to 15 min.", "UppASD, classical Heisenberg Monte Carlo temperature scan with the model's ground state and spin waves (8 spins and 56 couplings per cell, supercells of some thousands of spins): 23 s on 16 vCPUs (AMD EPYC).", "Together these used 4.0 vCPU-hours."]}}